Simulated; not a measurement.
{"formula": "Sr3Co2NbO9", "space_group": "C2", "property": "electric field gradients and quadrupole couplings", "method": {"name": "r²SCAN+U (U = 2.3 eV on Co)", "program": "dft", "known_error": "In our tests on 74 crystals, none a known magnet or with a U, 83 quadrupole couplings lay typically 10% from the measured ones, but small ones can be far off, and in four salts with nearly degenerate d orbitals Fe's Mössbauer splittings were mostly 1.6 to 3 times too large."}, "notes": ["The gradients are for atoms at rest. Vzz is the tensor's principal value of largest size. A coupling is the size of eQVzz/h, for the isotope's tabulated quadrupole moment Q (Stone, IAEA, INDC(NDS)-0833, 2021). A site's number counts its element's sites in the structure's order.", "The gradients are those of the magnetic state, whose order, uneven filling of the orbitals or slight distortion can give a site a gradient or an asymmetry that the structure's symmetry forbids. Where it makes a site's atoms differ, the largest is given. An NQR line leaves out the hyperfine field of that order, which would split it.", "The remaining notes are on the crystal's structure and ground state.", "In our tests on oxides, the gap in r²SCAN with a U missed measured ones by 0.5 eV on average, and was about as often too wide as too narrow.", "r²SCAN+U can choose the wrong magnetic order, or give one to a crystal that really has none.", "With a U, an order of the d orbitals can distort a crystal far more than it really does."], "caution": "Some of these results are doubtful; see the notes after them.", "structure": {"cell": {"a": 9.607, "b": 5.559, "c": 6.803, "beta": 90.53}, "sites": [["Sr", "2a", 0, 0, 0], ["Sr", "4c", 0.1655, 0.5006, 0.3239], ["Co", "4c", 0.1667, 0.5024, 0.8389], ["Nb", "2b", 0, 0.0051, 0.5], ["O", "2a", 0, 0.4845, 0], ["O", "4c", 0.0824, 0.7708, 0.6727], ["O", "4c", 0.0851, 0.273, 0.6656], ["O", "4c", 0.1669, 0.0114, 0.3352], ["O", "4c", 0.25, 0.2051, 0.9941]], "relaxed_in": "r²SCAN+U (U = 2.3 eV on Co)", "starting_structure": "a calculated one from the Alexandria database"}, "values": {"sites": {"Sr1": {"Vzz_1e21_V_per_m2": 0.93, "asymmetry": 0.54, "isotope": "87Sr", "quadrupole_coupling_size_MHz": 6.89, "highest_NQR_line_MHz": 1.12}, "Sr2": {"Vzz_1e21_V_per_m2": 2.98, "asymmetry": 0.88, "isotope": "87Sr", "quadrupole_coupling_size_MHz": 22.0, "highest_NQR_line_MHz": 3.42}, "Co": {"Vzz_1e21_V_per_m2": 10.2, "asymmetry": 0.17, "isotope": "59Co", "quadrupole_coupling_size_MHz": 104, "highest_NQR_line_MHz": 22.2}, "Nb": {"Vzz_1e21_V_per_m2": -1.57, "asymmetry": 0.7, "Vzz_axis": "at 77° to its shortest bond (to O)", "isotope": "93Nb", "quadrupole_coupling_size_MHz": 12.1, "highest_NQR_line_MHz": 1.94}, "O1": {"Vzz_1e21_V_per_m2": 17.3, "asymmetry": 0.05, "isotope": "17O", "quadrupole_coupling_size_MHz": 10.7, "highest_NQR_line_MHz": 3.21}, "O2": {"Vzz_1e21_V_per_m2": 2.61, "asymmetry": 0.59, "isotope": "17O", "quadrupole_coupling_size_MHz": 1.62, "highest_NQR_line_MHz": 0.457}, "O3": {"Vzz_1e21_V_per_m2": 5.06, "asymmetry": 0.13, "isotope": "17O", "quadrupole_coupling_size_MHz": 3.13, "highest_NQR_line_MHz": 0.936}, "O4": {"Vzz_1e21_V_per_m2": 4.4, "asymmetry": 0.16, "isotope": "17O", "quadrupole_coupling_size_MHz": 2.73, "highest_NQR_line_MHz": 0.814}, "O5": {"Vzz_1e21_V_per_m2": 8.18, "asymmetry": 0.25, "isotope": "17O", "quadrupole_coupling_size_MHz": 5.06, "highest_NQR_line_MHz": 1.5}}}, "ground_state": {"method": "r²SCAN+U", "program": "dft", "energy_above_hull_meV_per_atom": 36, "magnetic_order": "antiferromagnetic"}, "notes_on_the_results": {"notes": ["By Löwdin's projections, Nb's d orbitals hold 3.15 electrons, and dxy + dx²−y² − (dxz + dyz)/2 − dz² is −0.01, with z along the axis of Vzz. These counts move charge from anions to cations, so they compare only between sites with like neighbours, and to about 0.03 electron. A positive imbalance makes Vzz more positive, but uneven p orbitals, which aren't counted, often outweigh it.", "Where the asymmetry is near 1, Vzz's sign and axis say little.", "The remaining notes are on the crystal's structure and ground state.", "The crystal's relaxation began in space group P-3m1 with 15 atoms in the primitive cell, and didn't keep that symmetry.", "The electrons with a U may settle in several states, and this is the lowest that a search found in this cell."]}, "run_times": {"this_property": ["r²SCAN+U single point with electric field gradients (30 atoms, 120 k-points, spin-polarised): 89 s on 16 vCPUs (AMD EPYC).", "r²SCAN+U single point (30 atoms, 120 k-points, spin-polarised): 1.7 min on 16 vCPUs (AMD EPYC).", "Together these used 50 vCPU-minutes."]}}